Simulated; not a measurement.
{"formula": "Ba3MgPtO6", "space_group": "R-3c", "property": "relaxed structure and formation energy", "method": {"name": "r²SCAN", "program": "dft", "known_error": "On oxides and halides in our tests, it missed measured formation enthalpies by 0.07 eV per atom and volumes by 1% on average. Its competing phases and elements may have used one too. Put on one zero, their energies agreed within 0.13 meV per atom in nine of ten, but about one magnetic run in fifty ended in another state."}, "notes": ["A learned potential took the relaxation's first steps, and DFT finished it. No distortion of lower symmetry was looked for, except any that an order of spins or orbitals brings, so the crystal may be unstable against one.", "The values with spin–orbit coupling rest on a further run, with no atom moved. All the others leave it out.", "The hull is built from a list of measured and predicted phases of these elements, in the same method. Most of those were relaxed by a learned potential and then loosely by DFT, which in a few left the potential's cell as it was.", "In our tests the cohesive energies of 22 transition metals missed by 0.4 eV per atom on average, and a compound carries its elements' errors in proportion.", "The formation energy is relative to bcc Ba, hcp Mg, fcc Pt and O₂ molecules.", "Our list of phases has no other structure of this formula, so none was compared.", "In our tests on compounds of Rh, Ir, Pd, Pt or Au with oxygen or a halogen, the gap in r²SCAN was typically 30 to 50% narrower than HSE06's, which may itself be too wide.", "With spin–orbit coupling a gap in r²SCAN is usually too narrow, so it needn't be nearer the real one than the gap without."], "structure": {"cell": {"a": 10.156, "c": 11.356}, "sites": [["Ba", "18e", 0.3633, 0, 0.25], ["Mg", "6a", 0, 0, 0.25], ["Pt", "6b", 0, 0, 0], ["O", "36f", 0.0172, 0.1619, 0.3836]], "relaxed_in": "r²SCAN", "before_relaxation": {"source": "a guess, made by putting other elements into another crystal's structure, and relaxing or resizing it with learned potentials", "space_group": "R-3c", "cell": {"a": 10.168, "c": 11.347}, "sites": [["Ba", "18e", 0.3627, 0, 0.25], ["Mg", "6a", 0, 0, 0.25], ["Pt", "6b", 0, 0, 0], ["O", "36f", 0.0174, 0.1622, 0.3837]]}}, "values": {"formation_energy_eV_per_atom": -2.419, "energy_above_hull_meV_per_atom": 0, "cohesive_energy_eV_per_atom": 5.2, "band_gap_eV": 3.09, "gap_is_direct": false, "least_direct_gap_eV": 3.13, "density_g_per_cm3": 7.14, "volume_Å3_per_atom": 15.37, "magnetic_order": "none", "formation_energy_with_spin_orbit_eV_per_atom": -2.427, "band_gap_with_spin_orbit_eV": 2.98, "least_direct_gap_with_spin_orbit_eV": 3.03, "dimensions_of_bonding": 3, "is_polar": false, "nearest_neighbours_Å": {"Pt–O": 2.05, "Mg–O": 2.18, "Ba–O": 2.62}, "neighbours": {"Ba": "8 O at 2.62 to 2.86 Å", "Mg": "6 O at 2.18 Å [MgO₆ trigonal prism]", "Pt": "6 O at 2.05 Å [PtO₆ octahedron, angles 83 to 97°]", "O": "1 Pt at 2.05 Å, 1 Mg at 2.18 Å and 4 Ba at 2.62 to 2.86 Å"}, "shortest_distances_of_other_pairs_Å": {"Mg–Pt": 2.84, "Ba–Pt": 3.38, "Ba–Mg": 3.69, "Ba–Ba": 3.76}, "lowest_mixture_of_other_formulas": [{"formula": "Ba5Pt2O9", "space_group": "P321", "share_of_atoms": 0.485, "formation_energy_eV_per_atom": -2.183, "structure_is_from": "the Materials Project"}, {"formula": "Ba4PtO6", "space_group": "R-3c", "share_of_atoms": 0.333, "formation_energy_eV_per_atom": -2.367, "structure_is_from": "the Materials Project"}, {"formula": "MgO", "space_group": "Fm-3m", "share_of_atoms": 0.182, "formation_energy_eV_per_atom": -2.973, "structure_is_from": "the Materials Project"}], "energy_above_that_mixture_meV_per_atom": -31}, "notes_on_the_results": {"notes": ["Through its 8 O, Ba shares faces with 4 Ba and 2 Pt, edges with 4 Ba and 3 Mg, and corners with 4 Ba, 2 Mg and 2 Pt. Through its 6 O, Mg shares faces with 2 Pt, edges with 9 Ba, and corners with 6 Ba. Through its 6 O, Pt shares faces with 6 Ba and 2 Mg, and corners with 6 Ba.", "The relaxed crystal is itself among the listed phases, one built by analogy with a form of Sr₃MgPtO₆.", "No moments survive from a start with parallel spins.", "The band gap is indirect, from the zone-boundary point k = (0.5, 0.5, 0) to a point near k = (0.33, 0, 0.13). The least direct gap lies at Γ. Here k is in the reciprocal axes of the conventional cell."]}, "run_times": {"relaxation_and_ground_state": ["The learned potential PET-MAD, first guess at the structure, which DFT may not use (22 atoms): 11 s on 4 vCPUs (Intel Xeon).", "r²SCAN single point, 3 runs (22 atoms): from 9 s (3×3×3 k-mesh) to 22 s (128 k-points) on 4 vCPUs (AMD EPYC), summing to 47 s.", "r²SCAN relaxation (22 atoms, 32 k-points, 5 steps): 19 s on 4 vCPUs (AMD EPYC).", "r²SCAN single point with band energies (22 atoms, 32 k-points, bands at 29 k-points): 9 s on 16 vCPUs (AMD EPYC).", "r²SCAN single point with band energies (22 atoms, 32 k-points, bands at 19 k-points): 19 s on 4 vCPUs (AMD EPYC).", "r²SCAN+SOC single point with band energies, 2 runs (22 atoms, 3×3×3 k-mesh): 16 s (with a search for the band edges over many further k-points) and 19 s (bands at 8 k-points) on 16 vCPUs.", "Together these used 18 vCPU-minutes."]}}